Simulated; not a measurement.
{"formula": "Mg3ZnGa", "space_group": "C2/m", "property": "relaxed structure and formation energy", "method": {"name": "r²SCAN", "program": "dft", "known_error": "On alloys and other crystals with few anions or none in our tests, it missed measured formation enthalpies by 0.05 eV per atom and volumes by 1.5% on average. Its competing phases and elements may have used any of our builds. Put on one zero, their energies agreed within 0.13 meV per atom in nine of ten, but about one magnetic run in fifty ended in another state."}, "notes": ["A learned potential took the relaxation's first steps, and DFT finished it. No distortion of lower symmetry was looked for, except any that an order of spins or orbitals brings, so the crystal may be unstable against one.", "The hull is built from a list of measured and predicted phases of these elements, in the same method. Most of those were relaxed by a learned potential and then loosely by DFT, which in a few left the potential's cell as it was.", "The states at the Fermi level are averaged over about 0.1 eV.", "A label such as Mg1 counts that element's sites, in the structure's order.", "The formation energy is relative to hcp Mg, hcp Zn and α-Ga.", "Our list of phases has no other structure of this formula, so none was compared."], "structure": {"cell": {"a": 9.673, "b": 4.408, "c": 9.637, "beta": 107.74}, "sites": [["Mg", "4i", 0.0926, 0, 0.401], ["Mg", "4i", 0.2546, 0, 0.7395], ["Mg", "4i", 0.3996, 0, 0.0992], ["Zn", "4i", 0.3889, 0, 0.3953], ["Ga", "4i", 0.1115, 0, 0.1136]], "relaxed_in": "r²SCAN", "before_relaxation": {"source": "a calculated one from the Alexandria database", "space_group": "C2/m", "cell": {"a": 9.827, "b": 4.437, "c": 9.702, "beta": 107.81}, "sites": [["Mg", "4i", 0.0935, 0, 0.4007], ["Mg", "4i", 0.2525, 0, 0.7435], ["Mg", "4i", 0.401, 0, 0.0991], ["Zn", "4i", 0.3896, 0, 0.3926], ["Ga", "4i", 0.113, 0, 0.1125]]}}, "values": {"formation_energy_eV_per_atom": -0.091, "energy_above_hull_meV_per_atom": 58, "cohesive_energy_eV_per_atom": 1.98, "band_gap_eV": 0.0, "states_at_fermi_level_per_eV_per_atom": 0.3, "unenhanced_sommerfeld_coefficient_mJ_per_K2_per_mol_of_atoms": 0.71, "density_g_per_cm3": 3.53, "volume_Å3_per_atom": 19.57, "magnetic_order": "none", "dimensions_of_bonding": 3, "is_polar": false, "nearest_neighbours_Å": {"Zn–Zn": 2.46, "Ga–Ga": 2.56, "Mg–Zn": 2.71, "Mg–Ga": 2.72}, "neighbours": {"Mg1": "1 Ga at 2.83 Å, 5 Zn (1 at 2.88, 2 at 2.92 and 2 at 2.95 Å) and 5 Mg at 2.99 to 3.22 Å", "Mg2": "2 Zn at 2.71 Å, 2 Ga at 2.72 Å and 8 Mg at 3.16 to 3.32 Å", "Mg3": "5 Ga (1 at 2.83, 2 at 2.98 and 2 at 2.99 Å), 1 Zn at 2.89 Å and 5 Mg at 3.11 to 3.32 Å", "Zn": "1 Zn at 2.46 Å and 8 Mg at 2.71 to 2.95 Å", "Ga": "1 Ga at 2.56 Å and 8 Mg at 2.72 to 2.99 Å"}, "shortest_distances_of_other_pairs_Å": {"Zn–Ga": 3.18}, "lowest_mixture_of_other_formulas": [{"formula": "Mg5Ga2", "space_group": "Ibam", "share_of_atoms": 0.7, "formation_energy_eV_per_atom": -0.142, "structure_is_from": "the Materials Project"}, {"formula": "MgZn2", "space_group": "P6_3/mmc", "share_of_atoms": 0.3, "formation_energy_eV_per_atom": -0.165, "structure_is_from": "the Materials Project"}], "energy_above_that_mixture_meV_per_atom": 58}, "notes_on_the_results": {"notes": ["No moments survive from a start with parallel spins."]}, "run_times": {"relaxation_and_ground_state": ["The learned potential PET-MAD, first guess at the structure, which DFT may not use (10 atoms): 12 s on 4 vCPUs (AMD EPYC).", "r²SCAN single point, 2 runs (10 atoms): 12 s (180 k-points, light settings) and 17 s (50 k-points, spin-polarised) on 4 vCPUs (AMD EPYC).", "r²SCAN single point, 2 runs (10 atoms): 8 s (180 k-points, spin-polarised, light settings) and 10 s (480 k-points) on 16 vCPUs (AMD EPYC).", "r²SCAN relaxation, 2 runs (10 atoms): 12 s (200 k-points, 6 steps) and 23 s (480 k-points, 5 steps) on 16 vCPUs (AMD EPYC).", "r²SCAN single point with band energies (10 atoms, 240 k-points, bands at 314 k-points): 17 s on 16 vCPUs (AMD EPYC).", "Together these used 21 vCPU-minutes."]}}